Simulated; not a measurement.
{"formula": "Rb2AgFeF6", "space_group": "Fm-3m", "property": "refractive index and optical absorption", "method": {"name": "r²SCAN+U by independent particles, moved to HSE06's gap, without excitons, local fields, phonons or spin–orbit coupling", "program": "dft", "known_error": "We have no test on magnets, and in our tests on 54 other crystals with direct gaps over 1.2 eV, it missed the refractive index measured below the gap by 3% on average."}, "notes": ["In a magnet one shift for all transitions is crude, and those within an ion's own shell, which colour many such crystals, are missing. Its magnetic order, with its orbitals, has less symmetry than the given structure, and so adds to any difference between polarisations. Domains, or warmth, would average that part out.", "The onsets share the error of HSE06's gap. In our tests on 44 magnetic insulators of 3d metals, HSE06 missed the measured gap, mostly an edge of absorption, by 0.7 eV on average, and was usually too wide.", "The remaining notes are on the crystal's structure and ground state.", "In our tests on five chlorides and bromides, the gap in r²SCAN with a U was up to 1.5 eV too narrow. We have tested no fluoride, whose gap may be several eV too narrow.", "r²SCAN+U can choose the wrong magnetic order, or give one to a crystal that really has none."], "caution": "Some of these results are doubtful; see the notes after them.", "structure": {"cell": {"a": 8.665}, "sites": [["Rb", "8c", 0.25, 0.25, 0.25], ["Ag", "4a", 0, 0, 0], ["Fe", "4b", 0.5, 0.5, 0.5], ["F", "24e", 0.2759, 0, 0]], "relaxed_in": "r²SCAN+U (U = 2.5 eV on Fe)", "starting_structure": "a calculated one from the Alexandria database"}, "values": {"refractive_index_at_long_wavelengths": 1.58, "electronic_permittivity": 2.48, "refractive_index_at_589_nm": 1.6, "abbe_number": 29, "onset_of_direct_absorption_at_1_per_μm_eV": 4.37, "onset_above_band_gap_eV": 0.9, "onset_of_direct_absorption_at_10_per_μm_eV": 4.65, "direct_absorption_at_589_nm_per_μm": 0, "efficiency_of_an_ideal_solar_cell_0.5_μm_thick_by_direct_absorption_percent": 0.1}, "ground_state": {"method": "r²SCAN+U", "program": "dft", "energy_above_hull_meV_per_atom": 0, "magnetic_order": "antiferromagnetic"}, "notes_on_the_results": {"notes": ["Every transition is moved up by 1.36 eV, which makes the least direct gap 3.48 eV, as in HSE06. That is also its band gap, to within 0.02 eV.", "The transition across r²SCAN+U's least direct gap is forbidden or nearly so: its Kane energy 2|p|²/m is under 0.01 eV. No transition at that point up to 3.0 eV higher has a mean Kane energy of 1 eV.", "Direct absorption that is under 1 per μm, but can still matter in a thick piece, begins at the least direct gap of 3.48 eV.", "Some polarisation reaches 1 per μm at 4.35 eV, and at 4.48 eV all of them do, a spread of 0.13 eV.", "Up to 10 eV, the mean ε₂, smoothed by 0.1 eV, has peaks of 3.9 at 4.8 eV, 2.1 at 7.0 eV and 2.1 at 9.3 eV.", "The order of its spins splits polarisations that the given structure makes alike, so the spread of the onsets is unsure, and the birefringence may owe something to that order."]}, "run_times": {"this_property": ["HSE06 single point with band energies (20 atoms, 32 k-points, bands at 4 k-points, spin-polarised): 39 s on 16 vCPUs (AMD EPYC).", "r²SCAN+U single point with independent-particle optics (20 atoms, 108 k-points, 172 bands, k·p interpolation between the k-points, spin-polarised): 2.8 min on 4 vCPUs (AMD EPYC).", "r²SCAN+U single point with independent-particle optics (20 atoms, 108 k-points, 1 k-point for the optics, 40 empty bands, spin-polarised): 23 s on 16 vCPUs (AMD EPYC).", "Together these used 28 vCPU-minutes."]}}